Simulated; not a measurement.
{"series": "AlN with 4 X on cation sites and 4 Zr on cation sites, in a cell of 48 formula units, as a film at -2% strain", "what_changes": "the element X", "about": "These values are gathered from the members' own records, and the series may have further members that aren't given here. A pair of members is compared in the methods that have both. The methods disagree on it if two put it in opposite orders, each by more than any stated margin, and it's otherwise too close to tell if one is within that margin. Signs are counted likewise. A percentage is null where the mean size is within the margin. Agreement between methods doesn't show that they're right.", "quantities": [{"quantity": "the wurtzite phase's gap, in eV", "methods_and_checks": ["DFT, from structures that the learned potential PET-MAD proposed. Each semilocal functional has its own relaxations, and any other method is a single point on those of r²SCAN+rVV10. A film is a bulk cell, strained from its own composition's stress-free wurtzite phase. The gap counts a defect's level. The nearest checks against measurements follow. The HSE06 gap, against AlScN, AlBN, AlYN and ZnMgO films: 12% off on 13 values (mark 10%); the changes are 39% off; 7 of 8 go the right way. This missed our marks."], "members": [{"member": "Mg", "r²SCAN+rVV10": 3.01, "r²SCAN": 3.02, "PBEsol": 2.6, "LDA": 2.59, "HSE06": 3.79}, {"member": "Ca", "r²SCAN+rVV10": 2.63, "r²SCAN": 2.64, "PBEsol": 2.25, "LDA": 2.24, "HSE06": 3.44}, {"member": "Zn", "r²SCAN+rVV10": 2.76, "r²SCAN": 2.78, "PBEsol": 2.39, "LDA": 2.38, "HSE06": 3.57}], "agreement": {"margin": 0.03, "all methods": {"on_each_member's_sign": {"agree": 3, "disagree": 0}, "on_each_pair's_order": {"agree": 3, "disagree": 0}}, "r²SCAN against r²SCAN+rVV10": {"on_each_member's_sign": {"agree": 3, "disagree": 0}, "on_each_pair's_order": {"agree": 3, "disagree": 0}, "mean_difference": 0.0133, "mean_absolute_difference_as_percent_of_the_mean_size": 0.5, "mean_absolute_difference_in_changes_between_members_as_percent_of_their_mean_size": 2.6}, "PBEsol against r²SCAN+rVV10": {"on_each_member's_sign": {"agree": 3, "disagree": 0}, "on_each_pair's_order": {"agree": 3, "disagree": 0}, "mean_difference": -0.387, "mean_absolute_difference_as_percent_of_the_mean_size": 13.8, "mean_absolute_difference_in_changes_between_members_as_percent_of_their_mean_size": 10.5}, "LDA against r²SCAN+rVV10": {"on_each_member's_sign": {"agree": 3, "disagree": 0}, "on_each_pair's_order": {"agree": 3, "disagree": 0}, "mean_difference": -0.397, "mean_absolute_difference_as_percent_of_the_mean_size": 14.2, "mean_absolute_difference_in_changes_between_members_as_percent_of_their_mean_size": 10.5}, "HSE06 against r²SCAN+rVV10": {"on_each_member's_sign": {"agree": 3, "disagree": 0}, "on_each_pair's_order": {"agree": 3, "disagree": 0}, "mean_difference": 0.8, "mean_absolute_difference_as_percent_of_the_mean_size": 28.6, "mean_absolute_difference_in_changes_between_members_as_percent_of_their_mean_size": 7.9}}}, {"quantity": "the barrier to uniform reversal by the layered hexagonal structure, in meV per formula unit", "methods_and_checks": ["DFT, from structures that the learned potential PET-MAD proposed. Each semilocal functional has its own relaxations, and any other method is a single point on those of r²SCAN+rVV10. A film is a bulk cell, strained from its own composition's stress-free wurtzite phase. A barrier is its top over the starting state, so it leaves out the larger climb from any lower structure on the way. Barriers have no measured values. The nearest checks against measurements follow, for r²SCAN+rVV10. The steepest slope of a uniform reversal's energy against its polarisation, in stress-free cells, against alloy films' coercive fields: 4.0 times as large on 9 values (mark 50%). This missed our marks. In clamped AlScN it's 6 times. Films switch by nuclei and moving walls. That slope's relative changes, against those of coercive fields: the changes are 39% off; 12 of 14 go the right way. This met our marks."], "members": [{"member": "Mg", "r²SCAN+rVV10": 473.9, "r²SCAN": 475.3, "PBEsol": 436.2, "LDA": 446.2, "HSE06": 465.8}, {"member": "Ca", "r²SCAN+rVV10": 507.7, "r²SCAN": 508.1, "PBEsol": 465.0, "LDA": 474.8, "HSE06": 500.2}, {"member": "Zn", "r²SCAN+rVV10": 504.9, "r²SCAN": 504.8, "PBEsol": 466.7, "LDA": 481.2, "HSE06": 498.1}], "agreement": {"margin": 2.0, "all methods": {"on_each_member's_sign": {"agree": 3, "disagree": 0}, "on_each_pair's_order": {"agree": 2, "disagree": 1}}, "r²SCAN against r²SCAN+rVV10": {"on_each_member's_sign": {"agree": 3, "disagree": 0}, "on_each_pair's_order": {"agree": 3, "disagree": 0}, "mean_difference": 0.567, "mean_absolute_difference_as_percent_of_the_mean_size": 0.1, "mean_absolute_difference_in_changes_between_members_as_percent_of_their_mean_size": 4.4}, "PBEsol against r²SCAN+rVV10": {"on_each_member's_sign": {"agree": 3, "disagree": 0}, "on_each_pair's_order": {"agree": 2, "disagree": 0, "too_close_to_tell": 1}, "mean_difference": -39.5, "mean_absolute_difference_as_percent_of_the_mean_size": 8.0, "mean_absolute_difference_in_changes_between_members_as_percent_of_their_mean_size": 14.8}, "LDA against r²SCAN+rVV10": {"on_each_member's_sign": {"agree": 3, "disagree": 0}, "on_each_pair's_order": {"agree": 2, "disagree": 1}, "mean_difference": -28.1, "mean_absolute_difference_as_percent_of_the_mean_size": 5.7, "mean_absolute_difference_in_changes_between_members_as_percent_of_their_mean_size": 27.2}, "HSE06 against r²SCAN+rVV10": {"on_each_member's_sign": {"agree": 3, "disagree": 0}, "on_each_pair's_order": {"agree": 3, "disagree": 0}, "mean_difference": -7.47, "mean_absolute_difference_as_percent_of_the_mean_size": 1.5, "mean_absolute_difference_in_changes_between_members_as_percent_of_their_mean_size": 3.8}}}, {"quantity": "the barrier on the lowest free path found, in meV per formula unit", "methods_and_checks": ["DFT, from structures that the learned potential PET-MAD proposed. Each semilocal functional has its own relaxations, and any other method is a single point on those of r²SCAN+rVV10. A film is a bulk cell, strained from its own composition's stress-free wurtzite phase. A barrier is its top over the starting state, so it leaves out the larger climb from any lower structure on the way. On a free path the rows of atoms needn't reverse in step, so its barrier depends on the cell's size. The main method is r²SCAN+rVV10. The other methods have only the saddle that is highest in the main one. Barriers have no measured values. The nearest checks against measurements follow, for r²SCAN+rVV10. The steepest slope of a uniform reversal's energy against its polarisation, in stress-free cells, against alloy films' coercive fields: 4.0 times as large on 9 values (mark 50%). This missed our marks. In clamped AlScN it's 6 times. Films switch by nuclei and moving walls. That slope's relative changes, against those of coercive fields: the changes are 39% off; 12 of 14 go the right way. This met our marks."], "members": [{"member": "Mg", "r²SCAN+rVV10": 89.7, "r²SCAN": 85.6, "PBEsol": 88.5, "LDA": 92.1, "HSE06": 86.0}, {"member": "Ca", "r²SCAN+rVV10": 79.9, "r²SCAN": 76.3, "PBEsol": 76.3, "LDA": 79.8, "HSE06": 75.2}, {"member": "Zn", "r²SCAN+rVV10": 93.1, "r²SCAN": 88.6, "PBEsol": 90.6, "LDA": 94.6, "HSE06": 88.5}], "agreement": {"margin": 2.0, "all methods": {"on_each_member's_sign": {"agree": 3, "disagree": 0}, "on_each_pair's_order": {"agree": 3, "disagree": 0}}, "r²SCAN against r²SCAN+rVV10": {"on_each_member's_sign": {"agree": 3, "disagree": 0}, "on_each_pair's_order": {"agree": 3, "disagree": 0}, "mean_difference": -4.07, "mean_absolute_difference_as_percent_of_the_mean_size": 4.6, "mean_absolute_difference_in_changes_between_members_as_percent_of_their_mean_size": 6.8}, "PBEsol against r²SCAN+rVV10": {"on_each_member's_sign": {"agree": 3, "disagree": 0}, "on_each_pair's_order": {"agree": 3, "disagree": 0}, "mean_difference": -2.43, "mean_absolute_difference_as_percent_of_the_mean_size": 2.8, "mean_absolute_difference_in_changes_between_members_as_percent_of_their_mean_size": 18.2}, "LDA against r²SCAN+rVV10": {"on_each_member's_sign": {"agree": 3, "disagree": 0}, "on_each_pair's_order": {"agree": 3, "disagree": 0}, "mean_difference": 1.27, "mean_absolute_difference_as_percent_of_the_mean_size": 1.5, "mean_absolute_difference_in_changes_between_members_as_percent_of_their_mean_size": 18.9}, "HSE06 against r²SCAN+rVV10": {"on_each_member's_sign": {"agree": 3, "disagree": 0}, "on_each_pair's_order": {"agree": 3, "disagree": 0}, "mean_difference": -4.33, "mean_absolute_difference_as_percent_of_the_mean_size": 4.9, "mean_absolute_difference_in_changes_between_members_as_percent_of_their_mean_size": 7.6}}}, {"quantity": "the polarisation that reverses by the layered hexagonal structure, in μC/cm²", "methods_and_checks": ["DFT, from structures that the learned potential PET-MAD proposed. Each semilocal functional has its own relaxations, and any other method is a single point on those of r²SCAN+rVV10. A film is a bulk cell, strained from its own composition's stress-free wurtzite phase. The nearest checks against measurements follow, for r²SCAN+rVV10. The polarisation, against the remanent one of AlScN, AlBN, AlYN, AlGdN, GaScN and ZnMgO films: 7% off on 15 values (mark 10%); the changes are 37% off; 6 of 6 go the right way. This met our marks."], "members": [{"member": "Mg", "r²SCAN+rVV10": 134.8, "r²SCAN": 134.5, "PBEsol": 133.9, "LDA": 135.9}, {"member": "Ca", "r²SCAN+rVV10": 133.0, "r²SCAN": 132.7, "PBEsol": 132.2, "LDA": 134.2}, {"member": "Zn", "r²SCAN+rVV10": 135.8, "r²SCAN": 135.5, "PBEsol": 135.1, "LDA": 137.2}], "agreement": {"margin": 0.3, "all methods": {"on_each_member's_sign": {"agree": 3, "disagree": 0}, "on_each_pair's_order": {"agree": 3, "disagree": 0}}, "r²SCAN against r²SCAN+rVV10": {"on_each_member's_sign": {"agree": 3, "disagree": 0}, "on_each_pair's_order": {"agree": 3, "disagree": 0}, "mean_difference": -0.3, "mean_absolute_difference_as_percent_of_the_mean_size": 0.2, "mean_absolute_difference_in_changes_between_members_as_percent_of_their_mean_size": 0.0}, "PBEsol against r²SCAN+rVV10": {"on_each_member's_sign": {"agree": 3, "disagree": 0}, "on_each_pair's_order": {"agree": 3, "disagree": 0}, "mean_difference": -0.8, "mean_absolute_difference_as_percent_of_the_mean_size": 0.6, "mean_absolute_difference_in_changes_between_members_as_percent_of_their_mean_size": 7.1}, "LDA against r²SCAN+rVV10": {"on_each_member's_sign": {"agree": 3, "disagree": 0}, "on_each_pair's_order": {"agree": 3, "disagree": 0}, "mean_difference": 1.23, "mean_absolute_difference_as_percent_of_the_mean_size": 0.9, "mean_absolute_difference_in_changes_between_members_as_percent_of_their_mean_size": 10.7}}}]}